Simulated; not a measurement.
{"formula": "RbHgF", "space_group": "P4/nmm", "property": "refractive index and optical absorption", "method": {"name": "r²SCAN+rVV10 by independent particles, moved to HSE06's gap, without excitons, local fields, phonons or spin–orbit coupling", "program": "dft", "known_error": "In our tests on 54 crystals with direct gaps over 1.2 eV, it missed the refractive index measured below the gap by 3% on average, while Abbe numbers were about a quarter too high, and absorption near the edge was often only half the measured."}, "notes": ["If p, d or f levels of Hg form a band edge, spin–orbit coupling mixes them, which can shrink the spread between polarisations.", "The onsets share the error of HSE06's gap. In our tests on 150 semiconductors to which it gave 1 to 4 eV, HSE06 missed the measured gap by 0.3 eV on average, and was up to about 1 eV too narrow in ionic ones.", "The remaining notes are on the crystal's structure and ground state.", "The gap in r²SCAN+rVV10 is typically 20 to 30% too narrow, by our tests.", "With spin–orbit coupling a gap in r²SCAN+rVV10 is usually too narrow, so it needn't be nearer the real one than the gap without."], "caution": "Some of these results are doubtful; see the notes after them.", "values": {"refractive_index_at_long_wavelengths": 2.45, "electronic_permittivity": 6.1, "refractive_index_at_589_nm": 3.12, "refractive_index_at_589_nm_by_polarisation": {"across c": 3.6, "along c": 2.16}, "birefringence_at_long_wavelengths": 0.625, "birefringence_at_589_nm": 1.437, "abbe_number": null, "onset_of_direct_absorption_at_1_per_μm_eV": 1.94, "onset_above_band_gap_eV": 0.42, "onset_of_direct_absorption_at_10_per_μm_eV": 1.95, "direct_absorption_at_589_nm_per_μm": 19, "efficiency_of_an_ideal_solar_cell_0.5_μm_thick_by_direct_absorption_percent": 17.7}, "structure": {"origin_choice": 2, "cell": {"a": 3.894, "c": 9.923}, "sites": [["Rb", "2c", 0.25, 0.25, 0.1461], ["Hg", "2c", 0.25, 0.25, 0.5802], ["F", "2c", 0.25, 0.25, 0.8701]], "relaxed_in": "r²SCAN+rVV10", "starting_structure": "a calculated one from the Alexandria database"}, "ground_state": {"method": "r²SCAN+rVV10", "program": "dft", "energy_above_hull_meV_per_atom": 102, "magnetic_order": "none"}, "notes_on_the_results": {"notes": ["Every transition is moved up by 0.11 eV, which makes the least direct gap 1.94 eV, as in HSE06. The band gap in HSE06 is 1.52 eV, and without phonons nothing is absorbed between the two.", "The transition across r²SCAN+rVV10's least direct gap, at M, is allowed: its Kane energy 2|p|²/m is 7.63 eV, as a mean over polarisations (11 across c and 0.00 along c). Several states lie at each end, and the Kane energy is summed over those at one end.", "Some polarisation reaches 1 per μm at 1.94 eV, and at 2.52 eV all of them do, a spread of 0.58 eV. By axis, it is first reached at 1.94 eV across c and 2.52 eV along c.", "Up to 9 eV, the mean ε₂, smoothed by 0.1 eV, has peaks of 13 at 2.7 eV, 6.2 at 5.1 eV, 2.1 at 5.9 eV and 1.2 at 7.3 eV.", "Light of 589 nm lies above the direct gap, so the index there is the real part of a complex one, which we haven't tested and which can change fast with the wavelength. The mean index rises by 0.2589 from 656 to 486 nm, for an Abbe number of 8.2, which doesn't count, since the crystal absorbs at or near those wavelengths.", "The mean indices, the absorption, its onsets and the efficiency are from n and k averaged over the three principal polarisations, whose permittivities are the eigenvalues of the complex tensor. The electronic permittivity is the mean of those eigenvalues in the static limit, and so needn't be the mean index squared. At 589 nm the three polarisations have indices of 2.16, 3.60 and 3.60, and coefficients 4πk/λ of 0.06, 29 and 29 per μm. Where the polarisations differ much, a real film or powder can be far from their mean, depending on its grains' size and orientation.", "Sunlight (AM1.5G) offers 28.4 mA/cm² above the band gap of 1.52 eV, of which a film 500 nm thick on a mirror, with no reflection at its front, absorbs 15.9 by direct transitions. With only the radiative loss of a perfect absorber with that gap, a film's efficiency would be 17.7%. With so indirect a gap a real film also absorbs with a phonon's help, as silicon does, and could be far more efficient.", "Spin–orbit coupling, which is left out, narrows the least direct gap by 0.13 eV, and may move the onsets by as much.", "The remaining notes are on the crystal's structure and ground state.", "The crystal's strongest bonds, judged by their lengths, formed layers before its relaxation, and now form a three-dimensional network."]}, "run_times": {"this_property": ["HSE06 single point with band energies (6 atoms, 147 k-points, bands at 4 k-points): 21 s on 16 vCPUs (Intel Xeon).", "r²SCAN+rVV10 single point with independent-particle optics (6 atoms, 100 k-points, 50-point k-mesh for the optics, 65 bands, k·p interpolation between the k-points): 16 s on 4 vCPUs (Intel Xeon).", "r²SCAN+rVV10 single point with independent-particle optics (6 atoms, 100 k-points, 1 k-point for the optics, 12 empty bands): 8 s on 4 vCPUs (Intel Xeon).", "Together these used 7.2 vCPU-minutes."]}}